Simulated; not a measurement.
{"formula": "MgWPt6", "space_group": "Fm-3m", "property": "optical response and colour of a metal", "method": {"name": "r²SCAN", "program": "dft", "known_error": "In our tests on 21 metals, its reflectance near 633 nm missed the measured one by 4 percentage points in the median, but by 19 to 28 in copper, TiN and AuAl₂, and in an earlier test by 38 in VN."}, "notes": ["The spectrum is that of independent particles, without local fields or spin–orbit coupling. The free electrons' damping isn't calculated, but taken as 0.1 eV. The transitions between bands are smeared by 0.1 eV, and their lifetimes, which would smooth peaks and dips, are left out.", "A reflectance is a flat surface's at normal incidence, and the colour is that of its mirror reflection in daylight. They and ε are means over polarisations. The film is free-standing and has that mean ε, and the sunlight is AM1.5G. The sphere is far smaller than the wavelength, and a value for a range is a mean over photon energy.", "The lowest plasmon is taken as the first energy at which ε₁ rises through zero with an ε₂ under 2, or under 5 if that zero is sharp."], "structure": {"cell": {"a": 7.855}, "sites": [["Mg", "4a", 0, 0, 0], ["W", "4b", 0.5, 0.5, 0.5], ["Pt", "24d", 0, 0.25, 0.25]], "relaxed_in": "r²SCAN", "starting_structure": "a calculated one, made by putting other elements into a structure from the Materials Project or the Crystallography Open Database and relaxing it with the learned potential PET-OMat"}, "values": {"unscreened_plasma_energy_of_free_electrons_eV": 4.07, "lowest_plasmon_eV": null, "interband_onset_eV": null, "reflectance_percent": {"450 nm": 67, "550 nm": 64, "633 nm": 63, "650 nm": 63}, "permittivity_at_633_nm": {"ε1": 0.92, "ε2": 38}, "interband_ε2": {"0.5 eV": 83, "0.75 eV": 68, "1 eV": 38, "1.25 eV": 38, "1.5 eV": 36, "2 eV": 37, "3 eV": 19, "5 eV": 7.1}, "colour_CIELAB": {"L*": 84, "a*": 0, "b*": -2, "C*": 2}, "sunlight_absorbed_by_an_opaque_piece_percent": 35, "daylight_through_a_10_nm_film_percent": 11, "absorption_of_a_small_sphere_in_water_um2_per_um3": {"400 to 700 nm": 9.0, "700 to 1350 nm": 3.6}, "mean_interband_ε2_from_800_to_2500_nm": 50}, "ground_state": {"method": "r²SCAN", "program": "dft", "energy_above_hull_meV_per_atom": 12, "magnetic_order": "none"}, "notes_on_the_results": {"notes": ["The mean ε₁ first rises through zero at 1.08 eV, but with an ε₂ of 39 that is too damped to count as a plasmon. The mean ε has no plasmon up to 24 eV.", "The mean ε₂ of the transitions between bands is already over 1 at 0.3 eV, the lowest energy that is looked at, so no onset is given.", "The absorption of a small sphere of it in water has no strong, clear peak between 0.5 and 5 eV, but rises to 75 μm² per μm³ by 5 eV. The sphere's plasmon needs ε₁ near −3.5 and a small ε₂.", "The remaining notes are on the crystal's structure and ground state.", "The crystal lies 12 meV per atom above another structure of this formula, one from OQMD in space group P4/mmm."]}, "run_times": {"this_property": ["r²SCAN single point with independent-particle optics (8 atoms, 8×8×8 k-mesh, 140 bands, k·p interpolation between the k-points): 43 s on 4 vCPUs (AMD EPYC)."]}}